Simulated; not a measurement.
{"formula": "C15H13FN2O", "space_group": "P2_1", "property": "electric field gradients and quadrupole couplings", "method": {"name": "r²SCAN+rVV10", "program": "dft", "known_error": "In our tests on 74 crystals, 83 quadrupole couplings of various elements lay typically 10% from the measured ones, and within 25% four times in five, though small ones can be far off."}, "notes": ["The gradients are for atoms at rest. Vzz is the tensor's principal value of largest size. A coupling is the size of eQVzz/h, for the isotope's tabulated quadrupole moment Q (Stone, IAEA, INDC(NDS)-0833, 2021). A site's number counts its element's sites in the structure's order.", "Our tests had no ²H, and no ¹⁴N in a molecule. Where water or a CH₃, NH₃ or NH₄ group turns, a measured coupling is an average, and can be far smaller.", "The remaining notes are on the crystal's structure and ground state.", "In a crystal of molecules, the gap in r²SCAN+rVV10 was typically 35 to 45% narrower than by G₀W₀ in our tests."], "structure": {"cell": {"a": 6.574, "b": 7.668, "c": 12.421, "beta": 103}, "sites": [["C", "2a", 0.0185, 0, 0.3684], ["C", "2a", 0.0571, 0.4081, 0.7285], ["C", "2a", 0.1134, 0.5265, 0.5606], ["C", "2a", 0.1857, 0.003, 0.0429], ["C", "2a", 0.2617, 0.344, 0.7529], ["C", "2a", 0.2952, 0.3, 0.1969], ["C", "2a", 0.2789, 0.86, 0.7319], ["C", "2a", 0.3169, 0.466, 0.5823], ["C", "2a", 0.3435, 0.2438, 0.8531], ["C", "2a", 0.3523, 0.135, 0.0286], ["C", "2a", 0.3711, 0.3947, 0.2931], ["C", "2a", 0.355, 0.7666, 0.8284], ["C", "2a", 0.3899, 0.3728, 0.6788], ["C", "2a", 0.4316, 0.235, 0.1354], ["C", "2a", 0.4157, 0.9239, 0.6707], ["H", "2a", 0.0431, 0.8826, 0.2148], ["H", "2a", 0.0574, 0.6588, 0.0387], ["H", "2a", 0.1218, 0.4572, 0.9832], ["H", "2a", 0.1762, 0.0513, 0.3887], ["H", "2a", 0.1288, 0.2767, 0.1697], ["H", "2a", 0.1128, 0.8839, 0.7042], ["H", "2a", 0.2626, 0.446, 0.3393], ["H", "2a", 0.2485, 0.7161, 0.8761], ["H", "2a", 0.3548, 0.9986, 0.5963], ["H", "2a", 0.4145, 0.4926, 0.5248], ["H", "2a", 0.4746, 0.1573, 0.8509], ["H", "2a", 0.4817, 0.0573, 0.0113], ["H", "2a", 0.4511, 0.824, 0.301], ["O", "2a", 0.2399, 0.8637, 0.0912], ["N", "2a", 0.0135, 0.5461, 0.9963], ["N", "2a", 0.2672, 0.2539, 0.9388], ["F", "2a", 0.0409, 0.6151, 0.4658]], "relaxed_in": "r²SCAN+rVV10", "starting_structure": "a measured one from the Crystallography Open Database"}, "values": {"sites": {"C1": {"Vzz_1e21_V_per_m2": 2.1, "asymmetry": 0.34}, "C2": {"Vzz_1e21_V_per_m2": 3.38, "asymmetry": 0.16}, "C3": {"Vzz_1e21_V_per_m2": -4.55, "asymmetry": 0.74}, "C4": {"Vzz_1e21_V_per_m2": 3.8, "asymmetry": 0.3}, "C5": {"Vzz_1e21_V_per_m2": 2.22, "asymmetry": 0.33}, "C6": {"Vzz_1e21_V_per_m2": 2.82, "asymmetry": 0.13}, "C7": {"Vzz_1e21_V_per_m2": 2.92, "asymmetry": 0.16}, "C8": {"Vzz_1e21_V_per_m2": 2.08, "asymmetry": 0.33}, "C9": {"Vzz_1e21_V_per_m2": 4.04, "asymmetry": 0.13}, "C10": {"Vzz_1e21_V_per_m2": 1.67, "asymmetry": 0.59}, "C11": {"Vzz_1e21_V_per_m2": 2.88, "asymmetry": 0.17}, "C12": {"Vzz_1e21_V_per_m2": 2.9, "asymmetry": 0.16}, "C13": {"Vzz_1e21_V_per_m2": 3.24, "asymmetry": 0.03}, "C14": {"Vzz_1e21_V_per_m2": 2.48, "asymmetry": 0.62}, "C15": {"Vzz_1e21_V_per_m2": 2.86, "asymmetry": 0.17}, "H1": {"Vzz_1e21_V_per_m2": 2.7, "asymmetry": 0.05, "isotope": "2H", "quadrupole_coupling_size_MHz": 0.187, "highest_NQR_line_MHz": 0.142}, "H2": {"Vzz_1e21_V_per_m2": 3.18, "asymmetry": 0.15, "isotope": "2H", "quadrupole_coupling_size_MHz": 0.22, "highest_NQR_line_MHz": 0.173}, "H3": {"Vzz_1e21_V_per_m2": 2.95, "asymmetry": 0.15, "isotope": "2H", "quadrupole_coupling_size_MHz": 0.204, "highest_NQR_line_MHz": 0.161}, "H4": {"Vzz_1e21_V_per_m2": 2.9, "asymmetry": 0.07, "isotope": "2H", "quadrupole_coupling_size_MHz": 0.2, "highest_NQR_line_MHz": 0.154}, "H5": {"Vzz_1e21_V_per_m2": 2.87, "asymmetry": 0.07, "isotope": "2H", "quadrupole_coupling_size_MHz": 0.198, "highest_NQR_line_MHz": 0.152}, "H6": {"Vzz_1e21_V_per_m2": 2.91, "asymmetry": 0.06, "isotope": "2H", "quadrupole_coupling_size_MHz": 0.201, "highest_NQR_line_MHz": 0.154}, "H7": {"Vzz_1e21_V_per_m2": 2.88, "asymmetry": 0.07, "isotope": "2H", "quadrupole_coupling_size_MHz": 0.199, "highest_NQR_line_MHz": 0.153}, "H8": {"Vzz_1e21_V_per_m2": 2.85, "asymmetry": 0.08, "isotope": "2H", "quadrupole_coupling_size_MHz": 0.197, "highest_NQR_line_MHz": 0.151}, "H9": {"Vzz_1e21_V_per_m2": 2.91, "asymmetry": 0.07, "isotope": "2H", "quadrupole_coupling_size_MHz": 0.201, "highest_NQR_line_MHz": 0.154}, "H10": {"Vzz_1e21_V_per_m2": 2.95, "asymmetry": 0.07, "isotope": "2H", "quadrupole_coupling_size_MHz": 0.204, "highest_NQR_line_MHz": 0.156}, "H11": {"Vzz_1e21_V_per_m2": 2.65, "asymmetry": 0.09, "isotope": "2H", "quadrupole_coupling_size_MHz": 0.183, "highest_NQR_line_MHz": 0.141}, "H12": {"Vzz_1e21_V_per_m2": 2.56, "asymmetry": 0.03, "isotope": "2H", "quadrupole_coupling_size_MHz": 0.177, "highest_NQR_line_MHz": 0.134}, "H13": {"Vzz_1e21_V_per_m2": 2.85, "asymmetry": 0.06, "isotope": "2H", "quadrupole_coupling_size_MHz": 0.197, "highest_NQR_line_MHz": 0.151}, "O": {"Vzz_1e21_V_per_m2": -13.7, "asymmetry": 0.41, "isotope": "17O", "quadrupole_coupling_size_MHz": 8.49, "highest_NQR_line_MHz": 2.47}, "N1": {"Vzz_1e21_V_per_m2": -5.56, "asymmetry": 0.35, "Vzz_axis": "at 90° to the line to its nearest atom, an H", "isotope": "14N", "quadrupole_coupling_size_MHz": 2.75, "highest_NQR_line_MHz": 2.3}, "N2": {"Vzz_1e21_V_per_m2": -7.96, "asymmetry": 0.02, "Vzz_axis": "at 49° to its shortest bond (to C)", "isotope": "14N", "quadrupole_coupling_size_MHz": 3.93, "highest_NQR_line_MHz": 2.97}, "F": {"Vzz_1e21_V_per_m2": 27.0, "asymmetry": 0.19}}}, "ground_state": {"method": "r²SCAN+rVV10", "program": "dft", "energy_above_hull_meV_per_atom": 224, "magnetic_order": "none"}, "notes_on_the_results": {"notes": ["By Löwdin's projections, N1's p orbital along the axis of Vzz holds 1.62 electrons, and the two across it 1.30 each on average; N2's p orbital along the axis of Vzz holds 1.56 electrons, and the two across it 1.17 each on average. These counts move charge from anions to cations, so they compare only between sites with like neighbours, and to about 0.03 electron. In our tests such counts followed large changes of a gradient, but not always those of about 10%.", "The remaining notes are on the crystal's structure and ground state.", "Its volume ends 8% smaller than in the measured structure from which it began. The calculation leaves out thermal and zero-point expansion."]}, "run_times": {"this_property": ["r²SCAN+rVV10 single point with electric field gradients (64 atoms, 75 k-points): 31 s on 16 vCPUs (Intel Xeon).", "r²SCAN+rVV10 single point (64 atoms, 75 k-points): 57 s on 16 vCPUs (Intel Xeon).", "Together these used 23 vCPU-minutes."]}}